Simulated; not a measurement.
{"formula": "CsAgRu2O8", "space_group": "R-3", "property": "plasma frequency and Fermi velocity", "method": {"name": "r²SCAN", "program": "The DFT code and BoltzTraP2 26.3.1", "known_error": "In our tests on 28 metals, its plasma frequencies missed the measured ones by 13% in the median and were mostly too high, most of all in the magnets Fe and FeSn, at 1.7 and 2.6 times the measured."}, "notes": ["BoltzTraP2 interpolated the bands from 490 irreducible k-points. The sums over the Fermi surface are at 300 K, without spin–orbit coupling. The plasma frequency is Drude's, unscreened. All electrons are taken to have one mean free path λ, which isn't calculated. Correlations that make electrons heavier are left out.", "These are the figures of the magnetic order that is given, and can change much with that order.", "The remaining notes are on the crystal's structure and ground state.", "Without a U, r²SCAN can turn an insulating oxide or halide with moments into a metal.", "r²SCAN can give a metal moments that are too large, or that the real one lacks, and can choose the wrong order."], "caution": "The crystal's structure or ground state is in some doubt; see the notes after the results.", "values": {"plasma_frequency_eV": 0.69, "rms_fermi_velocity_1e5_m_per_s": 0.88, "resistivity_times_mean_free_path_1e-16_ohm_m2": 95.5, "lowest_plasma_frequency_eV": 0.56, "highest_plasma_frequency_eV": 0.75, "resistivity_times_mean_free_path_along_best_axis_1e-16_ohm_m2": 85.0, "resistivity_times_mean_free_path_along_worst_axis_1e-16_ohm_m2": 127, "spin_polarisation_of_current_percent": 100}, "structure": {"cell": {"a": 5.435, "c": 24.863}, "sites": [["Cs", "3a", 0, 0, 0], ["Ag", "3b", 0, 0, 0.5], ["Ru", "6c", 0, 0, 0.2409], ["O", "6c", 0, 0, 0.3104], ["O", "18f", -0.0009, 0.3028, 0.2187]], "relaxed_in": "r²SCAN", "starting_structure": "a calculated one from the Alexandria database"}, "ground_state": {"method": "r²SCAN", "program": "dft", "energy_above_hull_meV_per_atom": 32, "magnetic_order": "ferromagnetic", "kind_of_order_is_decided_in_this_method": false}, "notes_on_the_results": {"notes": ["The plasma frequency is 0.75 eV in the ab plane and 0.56 along c, with a root mean square of 0.69.", "The resistivity times λ is 85.0 × 10⁻¹⁶ Ω m² in the ab plane and 127 along c, with a harmonic mean of 95.5.", "The mean plasma frequency is 0.69 eV for the majority spin and 0.00 eV for the minority spin, which add in squares. In these sums the two spins have 0.42 and 0.00 states per eV and atom. With one relaxation time, the current's spin polarisation is 100%, in favour of the majority spin.", "The remaining notes are on the crystal's structure and ground state.", "The magnetic order is undecided, since the lowest states are too close to rank with confidence.", "The Ru ions lie on a symmetry axis and, by a rough count from the net moment, may have their d level partly filled. Uniform strains that split it led to no clearly lower state, but no run started from a Jahn–Teller distortion that alternates from ion to ion. So r²SCAN could have missed a gap that needs such a distortion, or an order of the orbitals or charges.", "The ground state leaves out spin–orbit coupling, which is strong on Ru, and can change or remove the moments, and with them the order and any gap."]}, "run_times": {"this_property": ["r²SCAN single point with band energies, 5 runs (12 atoms, 500 k-points, spin-polarised): from 29 s (bands at 68 k-points) to 58 s (bands at 320 k-points) on 16 vCPUs (Intel Xeon), summing to 3.8 min.", "BoltzTraP2, band interpolation and Boltzmann transport, 3 runs (12 atoms, 5 bands): from 3 s (68 irreducible k-points) to 4 s (220 irreducible k-points) on 4 vCPUs (AMD EPYC), summing to 10 s.", "Together these used 62 vCPU-minutes."]}}